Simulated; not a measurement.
{"formula": "HgZn2Se3", "space_group": "Cc", "property": "point defect", "of": {"defect": "interstitial H"}, "method": {"name": "HSE06 supercell at one k-point, with the atoms held where r²SCAN+rVV10 left them after a search in PBEsol, and corrected for its size", "program": "VASP 6.6.1, with our DFT code for the band gap and the permittivities, and pydefect 0.10.1 for the correction", "known_error": "Hydrogen's levels were 0.09 eV from measured ones on average in eight semiconductors."}, "notes": ["Charges from +1 to −1 were calculated, in a supercell of 48 atoms whose images lie 10.8 Å apart. There, at one mean-value k-point, away from Γ, VASP relaxed eleven defect structures with PBEsol, and then, with r²SCAN+rVV10, the best at each charge that the defect held. A relaxation stops, often at its first step in the second functional, once it is predicted to gain under 4 meV more in the first or 8 meV in the second, and that gain is counted. One that runs out of steps may have up to 50 meV left. The size correction (after Kumagai and Oba) uses a static permittivity of 12.6 to 13.4 by axis.", "Only its likeliest places were calculated, so a lower one may have been missed. Only the nearest neighbours are listed, so longer bonds may be left out.", "A shallow level's depth isn't the hybrid's own, since the model takes its mass and permittivity from the study in r²SCAN.", "The remaining notes are on the crystal's structure and ground state.", "Without spin–orbit coupling, a narrow gap in r²SCAN+rVV10 of a compound of Sb, Te, Hg or Tl can be too wide as well as too narrow.", "With spin–orbit coupling a gap in r²SCAN+rVV10 is usually too narrow, so it needn't be nearer the real one than the gap without."], "structure": {"cell": {"a": 7.094, "b": 12.335, "c": 7.073, "beta": 109.09}, "sites": [["Hg", "4a", 0, 0.0873, 0], ["Zn", "4a", 0.0025, 0.417, 0.0037], ["Zn", "4a", 0.0034, 0.2545, 0.5056], ["Se", "4a", 0.1055, 0.4184, 0.3698], ["Se", "4a", 0.1379, 0.2629, 0.8726], ["Se", "4a", 0.1405, 0.0947, 0.3961]], "relaxed_in": "r²SCAN+rVV10", "starting_structure": "a calculated one from the Alexandria database"}, "values": {"host_band_gap_eV": 1.44, "stable_charges": [1, 0], "transition_levels": [{"charges": "+1/0", "above_valence_band_eV": 1.44, "below_conduction_band_eV": 0.0, "kind": "shallow donor"}]}, "ground_state": {"method": "r²SCAN+rVV10", "program": "our DFT code", "energy_above_hull_meV_per_atom": 15, "magnetic_order": "none"}, "notes_on_the_results": {"notes": ["VASP then ran HSE06 on three of the defect's structures and on the perfect cell, with the atoms held. Those are the states that were stable in r²SCAN or might become so, and the hybrid hasn't tested any other charge. The valence-band top is the perfect cell's highest level, moved by r²SCAN's step from its k-point to the true top, and the gap of 1.4 eV is HSE06's by our DFT code. These values leave out spin–orbit coupling, which narrows the ground state's gap by 0.11 eV.", "As the Fermi level rises through the gap, the defect's charge goes from +1 to 0. (+1/0) is shallow: no deeper state of its electron was found, and a hydrogen-like model with a calculated band mass of 0.099 free-electron masses binds it by under 0.01 eV. No negative state was found to be stable in the gap (though the crossing (+1/−1) lies only 0.28 eV inside the conduction band).", "Counting from the valence-band top, the study from r²SCAN+rVV10's energies, in the same gap, has (+1/0) shallow, under 0.01 eV from the conduction-band bottom by a hydrogen-like model.", "At a charge of +1, it has 1 Se at 1.49 Å."]}, "run_times": {"this_property": ["Our DFT code, r²SCAN single point, 2 runs (12 atoms): 14 s (36 k-points) and 34 s (135 k-points) on 4 vCPUs (AMD EPYC).", "Our DFT code, r²SCAN single point with band energies (12 atoms, 100 k-points, bands at 150 k-points): 22 s on 16 vCPUs (AMD EPYC).", "Our DFT code, r²SCAN single point with band energies, 2 runs (12 atoms): 22 s (4×4×4 k-mesh, bands at 4 k-points) and 26 s (100 k-points, bands at 5 k-points) on 4 vCPUs (AMD EPYC).", "Our DFT code, HSE06 single point (12 atoms, 4×4×4 k-mesh): 2.6 min on 16 vCPUs (AMD EPYC).", "Our DFT code, r²SCAN DFPT Γ-point phonons, permittivity and Born charges with their ground state (12 atoms, 100 k-points, further k-points of its own for the field's response): 3.1 min on 16 vCPUs (AMD EPYC).", "pydefect, finite-size charge corrections, 17 runs: 2 to 4 s each on 4 vCPUs, summing to 39 s.", "Its runs, timed or not, include those on the perfect crystal, and the semilocal search for the defect's structures."]}}